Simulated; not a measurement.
{"formula": "RbHgMnCl5", "space_group": "C2/c", "property": "magnetic ground state among collinear orders", "method": {"name": "r²SCAN+U+rVV10 (U = 1.7 eV on Mn)", "program": "dft", "known_error": "On oxides and halides with a U in our tests, it told rightly whether a magnet has a net moment or is an antiferromagnet in 158 of 184, missed measured ordered moments by 0.3 μB on average, and gave an order to 10 of 11 that really have none. Its competing phases and elements may have used any of our builds. Put on one zero, their energies agreed within 0.13 meV per atom in nine of ten, but about one magnetic run in fifty ended in another state."}, "notes": ["The moments are spins alone, and a site's is that within a sphere whose radius is about 0.4 of its atom's shortest bond.", "The values with spin–orbit coupling rest on a further run, with no atom moved and the spins started along c. All the others leave it out.", "In our tests on five chlorides and bromides, the gap in r²SCAN with a U was up to 1.5 eV too narrow."], "caution": "Some of these results are doubtful; see the notes after them.", "values": {"magnetic_order": "antiferromagnetic", "kind_of_order_is_decided_in_this_method": true, "net_moment_μB_per_formula_unit": 0.0, "site_moments_μB": {"Mn": [4.32, -4.32]}, "with_spin_orbit": {"sizes_of_spin_moments_μB": {"Mn": 4.32}}, "without_it_on_the_same_k_points": {"sizes_of_spin_moments_μB": {"Mn": 4.32}}, "list_of_orders": [{"order": "the ground state's order (spins opposed in all of the Mn–Mn pairs at 5.33 Å and none at 6.40 Å)", "energy_meV_per_magnetic_atom": -1.7}, {"order": "spins opposed in half of the Mn–Mn pairs at 5.33 Å and half at 6.40 Å", "energy_meV_per_magnetic_atom": -1.3}, {"order": "spins opposed in all of the Mn–Mn pairs at 5.33 Å and half at 6.40 Å", "energy_meV_per_magnetic_atom": -1.1}, {"order": "spins opposed in none of the Mn–Mn pairs at 5.33 Å and all at 6.40 Å", "energy_meV_per_magnetic_atom": -1.0}, {"order": "parallel spins", "energy_meV_per_magnetic_atom": 0}]}, "structure": {"cell": {"a": 8.829, "b": 12.199, "c": 9.096, "beta": 110.92}, "sites": [["Rb", "4e", 0, 0.3538, 0.25], ["Hg", "4a", 0, 0, 0], ["Mn", "4e", 0, 0.6847, 0.25], ["Cl", "4e", 0, 0.0845, 0.25], ["Cl", "8f", 0.1213, 0.2046, 0.6102], ["Cl", "8f", 0.1809, 0.4265, 0.9518]], "relaxed_in": "r²SCAN+U+rVV10 (U = 1.7 eV on Mn)", "starting_structure": "a calculated one from the Alexandria database"}, "ground_state": {"method": "r²SCAN+U+rVV10", "program": "dft", "energy_above_hull_meV_per_atom": 60}, "notes_on_the_results": {"notes": ["By their coarse meshes of k-points, the list's energies can be several meV off.", "Spins are opposed in all of the Mn–Mn pairs at 5.33 Å and in none at 6.40 Å. The spins form alternating (100) layers, 4.1 Å apart.", "This is the lowest state found from nine collinear starts. The list's distances and energies, per Mn, are from rougher runs with fewer k-points, on the structure relaxed from parallel spins. With the full k-points, and relaxed only where that promised a gain, this state lies 1.6 meV per Mn below parallel spins. Relaxing this order promised next to no gain, so its structure is the one to which the parallel start relaxed. The list leaves out further states, from −1.0 up."]}}